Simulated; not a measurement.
{"formula": "CePt3Al5", "space_group": "Pnma", "property": "orbital make-up of the electronic states", "method": {"name": "r²SCAN, with Löwdin's projections of the states", "program": "our DFT code", "known_error": "In our tests on 61 crystals, our DFT code and VASP agreed within 0.05 eV on a centre and 1 point on a share nine times in ten, but another choice of orbitals often changes a share by 10 to 60% of itself, and typically moves a centre by 0.1 eV, or by 0.3 for an early metal's d and 0.7 for a metal's p."}, "notes": ["Our DFT code projects the states on free atoms' orbitals, made orthogonal by Löwdin's method, and our own script averages over energy, so counts and shares are approximate.", "A shell's centre is the mean energy of the middle 80% of its filled states, over all its element's atoms, and its marks are the means around their 10% and 90% points. Its count includes its share of the bonds, so a formally empty shell has one too.", "Energies are from the Fermi level, and states are counted down to −12 eV, or −17 for Ce 5d and Al 3p. A shell may have gaps between its marks, so its centre is a mean and needn't be a level. Weight in a distant band can pull a mark far out, and the centre too.", "Densities of states are of both spins, and are converged to about 5%, except beside narrow peaks and in dips. Those at the Fermi level are averaged over about 0.1 eV, so beside a steep edge they take in its tail.", "The rest of the states lies in shells that aren't named, such as most elements' outer s, or in no orbital, as between the atoms. Most metals' empty p shells aren't projected on, so their neighbours' counts and shares take in part of that weight.", "The d shell of Ce is wide enough to take in part of the neighbours' states, so its weight in the filled states and at the Fermi level can be too high.", "These states are calculated without spin–orbit coupling, which would split Ce 4f and Pt 5d.", "The remaining notes are on the crystal's structure and ground state.", "r²SCAN leaves the 4f electron of trivalent Ce at the Fermi level, which can make an insulator a metal. A partly filled 4f shell has several states in r²SCAN, and a calculation can end in one that is up to 0.1 eV per atom above the lowest.", "r²SCAN can give a metal moments that are too large, or that the real one lacks, and can choose the wrong order."], "caution": "The crystal's structure or ground state is in some doubt; see the notes after the results.", "values": {"filled_shells": {"Ce 5d": {"electrons_per_atom": 2.2, "centre_eV": -2.69, "lower_mark_eV": -6.5, "upper_mark_eV": -0.4}, "Ce 4f": {"electrons_per_atom": 1.1, "centre_eV": -0.36, "lower_mark_eV": -2.0, "upper_mark_eV": -0.1}, "Pt 5d": {"electrons_per_atom": 9.0, "centre_eV": -4.24, "lower_mark_eV": -5.8, "upper_mark_eV": -2.6}, "Al 3p": {"electrons_per_atom": 2.1, "centre_eV": -3.91, "lower_mark_eV": -8.0, "upper_mark_eV": -0.7}}, "states_at_the_fermi_level_per_eV_per_atom": 0.45, "mean_states_per_eV_per_atom_in_ranges_from_the_fermi_level": {"−1.5 to 0 eV": 0.48, "−0.3 to 0 eV": 0.57, "0 to 0.3 eV": 0.43, "0 to 1.5 eV": 0.84}, "shares_at_the_fermi_level_percent": {"Al 3p": 35, "Ce 4f": 28, "Ce 5d": 14, "Pt 5d": 12, "the rest": 12}, "states_at_the_fermi_level_per_eV_per_atom_of_its_element": {"Ce 5d": 0.57, "Ce 4f": 1.1, "Pt 5d": 0.16, "Al 3p": 0.28}}, "structure": {"cell": {"a": 20.651, "b": 4.142, "c": 7.32}, "sites": [["Ce", "4c", 0.1401, 0.25, 0.1173], ["Pt", "4c", 0.2379, 0.25, 0.6187], ["Pt", "4c", 0.4157, 0.25, 0.9214], ["Pt", "4c", 0.4279, 0.25, 0.3377], ["Al", "4c", 0.0171, 0.25, 0.3872], ["Al", "4c", 0.1173, 0.25, 0.6443], ["Al", "4c", 0.2914, 0.25, 0.9276], ["Al", "4c", 0.2996, 0.25, 0.3126], ["Al", "4c", 0.4927, 0.25, 0.6319]], "relaxed_in": "r²SCAN", "starting_structure": "a measured one from the Crystallography Open Database"}, "ground_state": {"method": "r²SCAN", "program": "our DFT code", "energy_above_hull_meV_per_atom": 0, "magnetic_order": "antiferromagnetic", "kind_of_order_is_decided_in_this_method": false}, "notes_on_the_results": {"notes": ["Within 1.5 eV of the Fermi level the density of states, per eV and atom and averaged over about 0.1 eV, is highest (2.71) at the upper end of that range. Within 1.5 eV of the Fermi level it is lowest (0.38) at +0.35 eV.", "The remaining notes are on the crystal's structure and ground state.", "The magnetic order is undecided, since the lowest states are too close to rank with confidence."]}, "run_times": {"this_property": ["Our DFT code, r²SCAN single point with density of states (72 atoms, 75 k-points, 288-point k-mesh for the density of states, spin-polarised): 51 min on 16 vCPUs (Intel Xeon)."]}}